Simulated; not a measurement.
{"formula": "BaN2", "space_group": "C2/c", "property": "band gap", "method": {"name": "HSE06, without phonons or spin–orbit coupling", "program": "our DFT code", "known_error": "In our tests HSE06 left no gap in two magnets that are measured to have one of about 1 eV or more."}, "notes": ["The calculation keeps the crystal's symmetry, so it could miss a gap that needs orbitals or charges to order, or atoms to pair.", "The remaining notes are on the crystal's structure and ground state.", "r²SCAN makes azides too stable beside N₂. So an azide can seem stable though the real one would release energy by giving off N₂."], "caution": "The crystal's structure or ground state is in some doubt; see the notes after the results.", "structure": {"cell": {"a": 7.162, "b": 4.405, "c": 7.321, "beta": 105.28}, "sites": [["Ba", "4e", 0, 0.1987, 0.25], ["N", "8f", 0.2034, 0.3553, 0.9547]], "relaxed_in": "r²SCAN", "starting_structure": "a measured one from the Crystallography Open Database"}, "values": {"band_gap_eV": 0.0, "sizes_of_the_largest_moments_within_atomic_spheres_μB": {"N": 0.24}}, "ground_state": {"method": "r²SCAN", "program": "our DFT code", "energy_above_hull_meV_per_atom": 0, "band_gap_eV": 0.0, "magnetic_order": "antiferromagnetic"}, "notes_on_the_results": {"notes": ["The remaining notes are on the crystal's structure and ground state.", "An estimate puts this formula's other structure higher. It rests on a stored DFT result in VASP's r²SCAN, shifted by a fit to the scale of our DFT code's r²SCAN. Only the shift depends on a structure that a learned potential relaxed.", "Only some starts reach its moments, and DFT often gives such a metal moments that the real one lacks, so this one's may not be real.", "In its magnetic order, a distortion strains the crystal by up to 0.3%, which is averaged out in the structure that is given."]}, "run_times": {"this_property": ["Our DFT code, HSE06 single point with band energies (12 atoms, 84 k-points, bands at 10 k-points, spin-polarised): 22 min on 16 vCPUs (AMD EPYC)."]}}